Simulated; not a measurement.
{"formula": "La2CuAu3Zn4", "space_group": "P-4m2", "property": "relaxed structure and formation energy", "method": {"name": "r²SCAN", "program": "our DFT code", "known_error": "On alloys and other crystals with few anions or none in our tests, it missed measured formation enthalpies by 0.05 eV per atom and volumes by 1.5% on average. Its competing phases and elements may have used any of our builds. Put on one zero, their energies agreed within 0.13 meV per atom in nine of ten, but about one magnetic run in fifty ended in another state."}, "notes": ["The values with spin–orbit coupling rest on a further run, with no atom moved. All the others leave it out. In our tests on six compounds, our DFT code and VASP differed by 0.01 eV per atom on average in the coupling's effect on the formation energy.", "The hull is built from a list of measured and predicted phases of these elements, in the same method. Most of those were relaxed by a learned potential and then loosely by DFT, which in a few left the potential's cell as it was.", "In our tests the cohesive energies of 22 transition metals missed by 0.4 eV per atom on average, and a compound carries its elements' errors in proportion.", "The states at the Fermi level are averaged over about 0.1 eV.", "A label such as Au1 counts that element's sites, in the structure's order.", "The formation energy is relative to double hcp La, fcc Cu, fcc Au and hcp Zn.", "Our list of phases has no other structure of this formula, so none was compared."], "structure": {"cell": {"a": 4.398, "c": 10.41}, "sites": [["La", "2g", 0, 0.5, 0.2435], ["Cu", "1a", 0, 0, 0], ["Au", "1b", 0.5, 0.5, 0], ["Au", "2g", 0, 0.5, 0.6358], ["Zn", "1c", 0.5, 0.5, 0.5], ["Zn", "1d", 0, 0, 0.5], ["Zn", "2g", 0, 0.5, 0.8809]], "relaxed_in": "r²SCAN", "before_relaxation": {"source": "a calculated one from the Alexandria database", "space_group": "P-4m2", "cell": {"a": 4.249, "c": 11.457}, "sites": [["La", "2g", 0, 0.5, 0.246], ["Cu", "1a", 0, 0, 0], ["Au", "1b", 0.5, 0.5, 0], ["Au", "2g", 0, 0.5, 0.6433], ["Zn", "1c", 0.5, 0.5, 0.5], ["Zn", "1d", 0, 0, 0.5], ["Zn", "2g", 0, 0.5, 0.8725]]}}, "values": {"formation_energy_eV_per_atom": -0.522, "energy_above_hull_meV_per_atom": 44, "cohesive_energy_eV_per_atom": 3.31, "band_gap_eV": 0.0, "states_at_fermi_level_per_eV_per_atom": 0.74, "unenhanced_sommerfeld_coefficient_mJ_per_K2_per_mol_of_atoms": 1.75, "density_g_per_cm3": 9.85, "volume_Å3_per_atom": 20.13, "magnetic_order": "none", "formation_energy_with_spin_orbit_eV_per_atom": -0.543, "band_gap_with_spin_orbit_eV": 0.0, "states_at_fermi_level_with_spin_orbit_per_eV_per_atom": 0.7, "dimensions_of_bonding": 3, "is_polar": false, "nearest_neighbours_Å": {"Au–Zn": 2.52, "Cu–Zn": 2.52, "La–Au": 3.35}, "neighbours": {"La": "6 Au (4 at 3.35 and 2 at 3.36 Å), 2 Cu at 3.36 Å and 8 Zn (4 at 3.37 and 4 at 3.46 Å)", "Cu": "4 Zn at 2.52 Å, 4 Au at 3.11 Å and 4 La at 3.36 Å", "Au1": "4 Zn at 2.52 Å, 4 Cu at 3.11 Å and 4 La at 3.36 Å", "Au2": "5 Zn (1 at 2.55 and 4 at 2.61 Å) and 4 La at 3.35 Å", "Zn1 and Zn2": "4 Au at 2.61 Å, 4 Zn at 3.11 Å and 4 La at 3.46 Å [distorted cuboctahedron]", "Zn3": "2 Cu at 2.52 Å, 3 Au (2 at 2.52 and 1 at 2.55 Å) and 4 La at 3.37 Å"}, "lowest_mixture_of_other_formulas": [{"formula": "LaCu2Zn9", "space_group": "I4_1/amd", "share_of_atoms": 0.343, "formation_energy_eV_per_atom": -0.292, "structure_is_from": "Alexandria"}, {"formula": "LaAu2Zn", "space_group": "Pnma", "share_of_atoms": 0.343, "formation_energy_eV_per_atom": -0.727, "structure_is_by_analogy": true}, {"formula": "La2Au3Zn", "space_group": "Fmmm", "share_of_atoms": 0.257, "formation_energy_eV_per_atom": -0.825, "structure_is_from": "OQMD"}, {"formula": "Cu3Zn", "space_group": "I4/mmm", "share_of_atoms": 0.057, "formation_energy_eV_per_atom": -0.076, "structure_is_by_analogy": true}], "energy_above_that_mixture_meV_per_atom": 44}, "notes_on_the_results": {"notes": ["DFT reaches this structure both by itself and after a learned potential has taken the relaxation's first steps. No distortion of lower symmetry was looked for, except any that an order of spins or orbitals brings, so the crystal may be unstable against one.", "No lower state came from starting with parallel or opposed spins."]}, "run_times": {"relaxation_and_ground_state": ["The learned potential PET-MAD, first guess at the structure, which DFT may not use (10 atoms): 9 s on 4 vCPUs (Intel Xeon).", "Our DFT code, r²SCAN single point, 9 runs (10 atoms): from 13 s (192 k-points, light settings) to 38 s (192 k-points, spin-polarised, light settings) on 4 vCPUs (AMD EPYC), summing to 3.7 min.", "Our DFT code, r²SCAN single point, 4 runs (20 atoms, spin-polarised, light settings): from 24 s (98 k-points) to 45 s (96 k-points) on 16 vCPUs (AMD EPYC), summing to 2.0 min.", "Our DFT code, r²SCAN relaxation, 2 runs (10 atoms, 196 k-points, 7 steps): 17 to 18 s each on 16 vCPUs (AMD EPYC).", "Our DFT code, r²SCAN relaxation, 2 runs (10 atoms, 100 k-points): 15 s (2 steps) and 21 s (5 steps) on 4 vCPUs (AMD EPYC).", "Our DFT code, r²SCAN single point with band energies (10 atoms, 256 k-points, bands at 115 k-points): 15 s on 16 vCPUs (AMD EPYC).", "Our DFT code, r²SCAN single point with density of states (10 atoms, 147 k-points, 1,176-point k-mesh for the density of states): 17 s on 16 vCPUs (AMD EPYC).", "Our DFT code, r²SCAN+SOC single point with density of states (10 atoms, 147 k-points, 1,176-point k-mesh for the density of states): 48 s on 16 vCPUs (AMD EPYC).", "Together these used 81 vCPU-minutes."]}}